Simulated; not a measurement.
{"formula": "Cs2HgTe2", "space_group": "I4/mmm", "property": "band gap", "method": {"name": "HSE06, without phonons or spin–orbit coupling, but for the values that name the coupling", "program": "dft", "known_error": "In our tests on 150 semiconductors to which it gave 1 to 4 eV, HSE06 missed the measured gap by 0.3 eV on average, and was up to about 1 eV too narrow in ionic ones."}, "notes": ["The change that spin–orbit coupling makes to the gap is from HSE06 made self-consistent with it.", "In our tests on 16 gaps under 4 eV, HSE06 with the coupling was 0.2 eV narrower than measured on average, and it can be 1 eV narrower in an ionic crystal.", "Coordinates of k are in the reciprocal axes of the conventional cell."], "caution": "The crystal's structure or ground state is in some doubt; see the notes after the results.", "structure": {"cell": {"a": 5.493, "c": 18.121}, "sites": [["Cs", "4e", 0, 0, 0.3516], ["Hg", "2a", 0, 0, 0], ["Te", "4e", 0, 0, 0.1437]], "relaxed_in": "r²SCAN+rVV10", "starting_structure": "a calculated one, made by putting other elements into a structure from the Materials Project or the Crystallography Open Database and relaxing it with the learned potential PET-OMat"}, "values": {"band_gap_eV": 2.38, "gap_type": "indirect", "valence_top_at": "zone-boundary point k = (0, 0, 1)", "conduction_bottom_at": "Γ", "least_direct_gap_eV": 2.47, "least_direct_gap_at": "Γ", "band_gap_with_spin_orbit_eV": 2.11, "least_direct_gap_with_spin_orbit_eV": 2.2}, "ground_state": {"method": "r²SCAN+rVV10", "program": "dft", "energy_above_hull_meV_per_atom": 80, "band_gap_eV": 1.86, "band_gap_with_spin_orbit_eV": 1.62, "magnetic_order": "none"}, "notes_on_the_results": {"notes": ["The remaining notes are on the crystal's structure and ground state.", "The crystal lies 80 meV per atom above another structure of this formula, one from our own calculations in space group Ibam."]}, "run_times": {"this_property": ["HSE06 single point with band energies, 2 runs (5 atoms): 11 s (3×3×3 k-mesh, bands at 1 k-point) and 23 s (75 k-points, bands at 5 k-points) on 16 vCPUs (AMD EPYC).", "HSE06+SOC single point with band energies (5 atoms, 3×3×3 k-mesh, bands at 1 k-point): 42 s on 16 vCPUs (AMD EPYC).", "Together these used 20 vCPU-minutes."]}}